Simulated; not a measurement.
{"formula": "Mn2Fe7", "space_group": "P-3m1", "property": "orbital make-up of the electronic states", "method": {"name": "r²SCAN, with Löwdin's projections of the states", "program": "our DFT code", "known_error": "In our tests on 61 crystals, our DFT code and VASP agreed within 0.05 eV on a centre and 1 point on a share nine times in ten, but another choice of orbitals often changes a share by 10 to 60% of itself, and typically moves a centre by 0.1 eV, or by 0.3 for an early metal's d and 0.7 for a metal's p."}, "notes": ["Our DFT code projects the states on free atoms' orbitals, made orthogonal by Löwdin's method, and our own script averages over energy, so counts and shares are approximate.", "A shell's centre is the mean energy of the middle 80% of its filled states, over all its element's atoms, and its marks are the means around their 10% and 90% points. Its count includes its share of the bonds, so a formally empty shell has one too.", "Energies are from the Fermi level, and states are counted down to −12 eV. A shell may have gaps between its marks, so its centre is a mean and needn't be a level. Weight in a distant band can pull a mark far out, and the centre too.", "Densities of states are of both spins, and are converged to about 5%, except beside narrow peaks and in dips. Those at the Fermi level are averaged over about 0.1 eV, so beside a steep edge they take in its tail.", "The rest of the states lies in shells that aren't named, such as most elements' outer s, or in no orbital, as between the atoms. Most metals' empty p shells aren't projected on, so their neighbours' counts and shares take in part of that weight.", "The remaining notes are on the crystal's structure and ground state.", "r²SCAN puts the magnetic metals Cr, Fe and Co too low in energy beside many of their compounds, so one that has been made can seem unstable, most of all where that element is among its competing phases.", "r²SCAN can give a metal moments that are too large, or that the real one lacks, and can choose the wrong order."], "values": {"filled_shells": {"Mn 3d": {"electrons_per_atom": 5.7, "centre_eV": -2.12, "lower_mark_eV": -4.3, "upper_mark_eV": -0.8}, "Fe 3d": {"electrons_per_atom": 6.7, "centre_eV": -2.37, "lower_mark_eV": -4.4, "upper_mark_eV": -0.7}}, "states_at_the_fermi_level_per_eV_per_atom": 0.77, "mean_states_per_eV_per_atom_in_ranges_from_the_fermi_level": {"−1.5 to 0 eV": 1.53, "−0.3 to 0 eV": 0.77, "0 to 0.3 eV": 0.77, "0 to 1.5 eV": 0.54}, "shares_at_the_fermi_level_percent": {"Fe 3d": 70, "Mn 3d": 17, "the rest": 13}, "states_at_the_fermi_level_per_eV_per_atom_of_its_element": {"Mn 3d": 0.6, "Fe 3d": 0.69}}, "structure": {"cell": {"a": 4.139, "c": 7.588}, "sites": [["Mn", "2d", "1/3", "2/3", 0.2283], ["Fe", "1a", 0, 0, 0], ["Fe", "2c", 0, 0, 0.3386], ["Fe", "2d", "1/3", "2/3", 0.5652], ["Fe", "2d", "1/3", "2/3", 0.8929]], "relaxed_in": "r²SCAN", "starting_structure": "a calculated one from the Open Quantum Materials Database"}, "ground_state": {"method": "r²SCAN", "program": "our DFT code", "energy_above_hull_meV_per_atom": 104, "magnetic_order": "ferromagnetic"}, "notes_on_the_results": {"notes": ["Within 1.5 eV of the Fermi level the density of states, per eV and atom and averaged over about 0.1 eV, is highest (2.23) at −1.20 eV. It stays above half of that from −2.38 to −0.43 eV, which reaches beyond those 1.5 eV. Within 1.5 eV of the Fermi level it is lowest (0.31) at +1.10 eV."]}, "run_times": {"this_property": ["Our DFT code, r²SCAN single point with density of states (9 atoms, 500 k-points, 2,916-point k-mesh for the density of states, spin-polarised): 36 s on 16 vCPUs (AMD EPYC)."]}}